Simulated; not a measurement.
{"material": "amorphous Al₆₀Si₂₃Ta₁₇ oxide", "family": "amorphous high-κ oxides", "design": {"base": "Al", "second": "Si", "second_percent": 23, "third": "Ta", "third_percent": 17, "fourth": null, "fourth_percent": 0, "nitrogen": 0}, "nominal_atomic_percent": {"Al": 21.54, "O": 64.09, "Si": 8.26, "Ta": 6.1}, "method": "One cell of this glass, which learned potentials quenched from the melt and DFT then relaxed. One cell's values scatter about the glass's. Springs kept the hot anions from pairing. So fast a quench leaves more disorder than a real glass has, and the composition may really crystallise or unmix. VASP then calculated the cells in r²SCAN+rVV10 at one k-point, without spin. A cell counts as relaxed if no force is over 0.15 eV/Å. A learned potential proposes how the ions follow a strain or a field, and directions in which it slides are pinned. That can leave one cell's modulus a fifth too high. The moduli are Voigt's averages, an upper bound. Neighbours are counted within 1.32 times the cation's usual distance to its three nearest anions, and their means are over the cations. The mean bond length averages each kind of bond's median. The formation energy is from the elements' crystals and molecules, whose runs had their own cutoff and k-meshes, with no correction. The electrons' responses are plain r²SCAN's. The spectrum is of independent electrons on a finer mesh, with the empty bands raised by HSE06's shift. Tauc's line is fitted where α is 30,000 to 200,000 per cm, and no gap is given where it ends well below the cells' lowest transitions. The index is at 633 nm, from ε∞ in a finite field, with that spectrum's dispersion.", "check_against_measurements": {"summary": "Against measurements on dense films and bulk glasses of oxides and oxynitrides, this method's mean error, and its root-mean-square error in a change, were: density 1% low and 5% (45 cases); Young's modulus 18% low and 21% (29 cases); index 1% high and 3% (34 cases); dielectric constant κ 3% low and 37% (76 cases); Tauc gap 13% low and 23% (31 cases, and 1 with no value). Over amorphous materials of all sorts, they were 1% high and 2% for 50 bond lengths, and 1% high and 13% for 53 coordination numbers. No formation energy or thermal conductivity was compared.", "properties": {"density": {"bar": "met", "least_change_taken_as_resolved": "12%"}, "Young's modulus": {"bar": "missed, with an error in a change of 21% (23% among films), against a bar of 11% and 64% for predicting no change", "least_change_taken_as_resolved": "26%"}, "refractive index": {"bar": "missed, with an error in a change of 4.1% among films, against a bar of 3.5% and 19% for predicting no change", "least_change_taken_as_resolved": "7%"}, "dielectric constant κ": {"bar": "missed, with an error in a change of 37% (45% among films), against a bar of 15% and 90% for predicting no change", "least_change_taken_as_resolved": "57%"}, "Tauc gap": {"bar": "missed, with an error in a change of 23%, against a bar of 9% and 39% for predicting no change", "least_change_taken_as_resolved": "26%"}, "mean bond length": {"bar": "missed, with an error in a change of 2.7% among films, against a bar of 2% and 22% for predicting no change", "least_change_taken_as_resolved": "4%"}, "mean coordination number": {"bar": "missed, with an error in a change of 13% (15% among films), against a bar of 10% and 69% for predicting no change", "least_change_taken_as_resolved": "17%"}}}, "atoms_in_the_cell": {"Al": 22, "O": 66, "Si": 9, "Ta": 6}, "density_g_per_cm3": 3.892, "youngs_modulus_gpa": 105.991, "mean_coordination": 4.459, "mean_bond_length_angstrom": 1.784, "formation_energy_ev_per_atom": -3.07, "static_dielectric_constant": 7.409, "refractive_index": 1.702, "tauc_gap_ev": 5.336, "bulk_modulus_gpa": 62.035, "shear_modulus_gpa": 43.609, "electronic_dielectric_constant": 2.836, "hse06_gap_between_levels_at_gamma_ev": 4.842, "failures": [], "structure_from_the_learned_potential": {"cubic_cell_side_angstrom": 10.874, "positions_angstrom": {"Al": [[2.313, 0.969, 7.782], [9.279, 4.804, 7.726], [3.927, 9.106, 3.485], [0.795, 5.699, 8.897], [6.937, 2.544, 8.351], [6.648, 7.973, 8.708], [8.696, 8.199, 3.501], [2.609, 4.982, 10.801], [3.792, 3.763, 8.61], [9.565, 10.789, 4.296], [8.356, 2.183, 5.764], [1.189, 8.196, 3.464], [3.525, 1.913, 10.427], [7.906, 8.549, 0.507], [5.222, 9.048, 6.201], [9.664, 8.045, 8.674], [10.487, 8.208, 5.581], [10.104, 0.79, 1.527], [5.683, 6.49, 4.149], [2.807, 4.578, 5.719], [8.038, 9.704, 6.292], [5.473, 3.593, 5.828]], "O": [[5.381, 2.94, 2.605], [8.569, 5.268, 6.205], [2.863, 7.73, 2.848], [7.264, 1.848, 0.972], [1.848, 10.749, 9.077], [1.35, 7.17, 8.056], [5.303, 8.739, 9.527], [6.788, 2.582, 6.599], [2.264, 9.64, 4.124], [0.302, 0.582, 4.769], [5.686, 10.702, 5.914], [10.482, 9.127, 3.97], [3.543, 4.277, 4.172], [0.483, 7.127, 2.193], [8.997, 0.876, 2.899], [2.904, 9.162, 0.135], [5.635, 3.712, 8.782], [7.163, 1.14, 9.289], [4.563, 0.577, 10.872], [6.786, 1.231, 4.018], [9.201, 5.601, 0.762], [6.859, 10.1, 0.363], [4.989, 8.132, 4.67], [8.272, 3.225, 4.325], [0.989, 9.363, 6.33], [0.847, 5.67, 10.659], [0.83, 1.788, 7.616], [3.213, 6.231, 6.066], [6.189, 4.998, 5.011], [3.77, 8.783, 7.083], [8.126, 9.474, 4.562], [6.728, 8.713, 7.09], [9.41, 8.695, 6.993], [6.766, 4.678, 0.015], [2.52, 4.959, 8.94], [4.05, 3.879, 6.812], [3.787, 3.636, 10.57], [3.486, 1.976, 8.643], [9.469, 7.021, 4.672], [8.707, 0.479, 5.958], [4.896, 6.071, 2.687], [3.462, 6.403, 0.493], [7.028, 7.05, 0.834], [1.112, 7.303, 5.051], [7.362, 6.862, 3.67], [2.741, 2.189, 2.775], [9.826, 6.315, 8.548], [10.038, 4.951, 3.247], [0.518, 10.479, 1.252], [7.535, 4.558, 2.417], [9.2, 0.458, 0.04], [4.629, 2.137, 4.844], [4.808, 8.558, 1.787], [10.832, 8.703, 9.807], [1.262, 3.852, 5.912], [2.014, 1.726, 0.339], [0.036, 2.326, 1.846], [8.878, 8.699, 1.873], [6.464, 6.261, 8.644], [8.146, 8.401, 9.563], [0.063, 4.252, 8.165], [4.631, 10.7, 3.458], [7.999, 4.016, 8.706], [2.686, 0.456, 6.152], [9.593, 3.016, 6.675], [1.698, 4.237, 1.518]], "Si": [[5.386, 0.65, 4.583], [1.53, 10.59, 5.317], [3.987, 2.93, 3.467], [0.326, 3.118, 6.986], [3.968, 7.023, 1.841], [7.628, 0.66, 10.766], [6.683, 4.857, 9.315], [7.587, 5.569, 1.087], [1.597, 2.567, 1.644]], "Ta": [[1.213, 9.84, 10.524], [7.265, 2.533, 2.715], [0.02, 5.477, 1.624], [4.772, 9.634, 0.146], [2.295, 7.732, 6.616], [8.458, 5.338, 4.371]]}}, "structure_relaxed_by_dft": {"cubic_cell_side_angstrom": 10.843, "positions_angstrom": {"Al": [[2.312, 0.942, 7.724], [9.234, 4.775, 7.73], [3.939, 9.09, 3.464], [0.777, 5.682, 8.854], [6.902, 2.529, 8.335], [6.647, 7.961, 8.694], [8.698, 8.169, 3.508], [2.59, 4.973, 10.751], [3.756, 3.747, 8.564], [9.536, 10.749, 4.299], [8.299, 2.16, 5.733], [1.194, 8.188, 3.414], [3.494, 1.872, 10.363], [7.888, 8.526, 0.517], [5.221, 9.046, 6.204], [9.685, 8.021, 8.678], [10.5, 8.177, 5.574], [10.064, 0.761, 1.557], [5.674, 6.479, 4.159], [2.764, 4.577, 5.679], [8.064, 9.661, 6.308], [5.445, 3.576, 5.826]], "O": [[5.361, 2.938, 2.594], [8.522, 5.263, 6.218], [2.872, 7.706, 2.828], [7.248, 1.849, 0.973], [1.886, 10.68, 9.012], [1.268, 7.153, 7.974], [5.294, 8.711, 9.508], [6.75, 2.573, 6.587], [2.271, 9.635, 4.061], [0.304, 0.605, 4.714], [5.625, 10.709, 5.928], [10.459, 9.102, 3.964], [3.437, 4.27, 4.103], [0.475, 7.108, 2.175], [8.943, 0.872, 2.911], [2.889, 9.16, 0.182], [5.592, 3.703, 8.748], [7.153, 1.119, 9.26], [4.573, 0.595, 0.006], [6.783, 1.296, 4.098], [9.156, 5.573, 0.749], [6.855, 10.074, 0.382], [4.983, 8.123, 4.673], [8.276, 3.234, 4.317], [1.015, 9.359, 6.281], [0.846, 5.676, 10.615], [0.82, 1.752, 7.574], [3.236, 6.217, 6.047], [6.143, 4.975, 5.006], [3.773, 8.779, 7.09], [8.113, 9.433, 4.578], [6.732, 8.71, 7.086], [9.43, 8.66, 6.994], [6.703, 4.666, 0.032], [2.508, 4.969, 8.89], [3.999, 3.861, 6.768], [3.724, 3.594, 10.52], [3.475, 1.956, 8.586], [9.493, 6.987, 4.665], [8.7, 0.469, 5.963], [4.912, 6.05, 2.685], [3.477, 6.371, 0.481], [6.987, 7.045, 0.836], [1.16, 7.294, 5.009], [7.356, 6.847, 3.689], [2.747, 2.143, 2.708], [9.782, 6.283, 8.559], [10.024, 4.924, 3.231], [0.508, 10.417, 1.342], [7.509, 4.562, 2.428], [9.202, 0.454, 0.04], [4.581, 2.155, 4.822], [4.823, 8.532, 1.791], [0.001, 8.7, 9.817], [1.214, 3.863, 5.899], [1.967, 1.629, 0.295], [0.019, 2.308, 1.827], [8.866, 8.663, 1.877], [6.449, 6.252, 8.619], [8.147, 8.387, 9.551], [0.047, 4.208, 8.173], [4.657, 10.684, 3.43], [7.96, 3.987, 8.714], [2.698, 0.484, 6.082], [9.529, 2.995, 6.669], [1.692, 4.187, 1.46]], "Si": [[5.363, 0.676, 4.584], [1.539, 10.583, 5.251], [3.951, 2.93, 3.434], [0.294, 3.093, 6.971], [3.979, 6.994, 1.833], [7.622, 0.658, 10.744], [6.642, 4.844, 9.297], [7.543, 5.56, 1.088], [1.581, 2.519, 1.602]], "Ta": [[1.219, 9.884, 10.53], [7.247, 2.547, 2.717], [0.017, 5.452, 1.6], [4.769, 9.614, 0.158], [2.312, 7.722, 6.589], [8.455, 5.323, 4.378]]}}, "run_times": ["melt and quench on the learned potential PET-MAD-S 1.6 (with VASP's single points, to correct its pressure), 6 runs (100 to 103 atoms): 4,440 to 6,679 s each on 4 vCPUs (AMD EPYC).", "r²SCAN+rVV10 relaxation in VASP, 6 runs (100 to 103 atoms): 294 to 1,005 s each on 16 vCPUs (AMD EPYC, Intel Xeon).", "r²SCAN response to a field in VASP, 4 runs (100 to 103 atoms): 1,293 to 1,654 s each on 16 vCPUs (AMD EPYC, Intel Xeon).", "r²SCAN+rVV10 force constants in VASP, 4 runs (100 to 103 atoms): 439 to 705 s each on 16 vCPUs (AMD EPYC, Intel Xeon).", "r²SCAN+rVV10 elastic constants in VASP, 6 runs (100 to 103 atoms): 569 to 1,002 s each on 16 vCPUs (AMD EPYC, Intel Xeon).", "HSE06 levels in VASP, 4 runs (100 to 103 atoms): 110 to 322 s each on 16 vCPUs (AMD EPYC).", "r²SCAN optical spectrum in VASP, 4 runs (100 to 103 atoms): 370 to 783 s each on 16 vCPUs (AMD EPYC, Intel Xeon)."]}